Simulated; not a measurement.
{"material": "amorphous Ta₀.₉Al₀.₁O₁.₇₅N₀.₄₄ on Si", "family": "amorphous insulators on silicon, germanium and other cubic channels", "design": {"channel": "Si", "host": "Ta", "guest": "Al", "share": 0.1, "nitrogen": 0.2}, "what": "one cell of amorphous Ta₀.₉Al₀.₁O₁.₇₅N₀.₄₄", "formula": "Al3Ta29N14O56", "method": "Quenched from the melt with the learned potential PET-MAD, which also gave the vibrations, and relaxed with its cell in r²SCAN (our DFT code). The gap with vibrations is from one snapshot, so its difference from the gap at rest is noisy. A gap is at Γ. It passes over one filled level for every 20 anions, and up to as many empty ones that are spread over fewer than ten atoms. The optical permittivity is from r²SCAN in VASP.", "check_against_measurements": {"summary": "This method failed its check, against internal photoemission from one group on 12 channels and photoemission from seven groups on silicon. Between channels, a change in the insulator's conduction edge over the channel's valence edge was 0.68 eV off (root mean square), where 0.5 was allowed and predicting no change gives 0.70. A change of insulator was 0.69 eV off for electrons, against 0.64, and 0.87 for holes, against 0.92. Without silica, both were about twice as far off as predicting no change. Against internal photoemission, the conduction edges of insulators other than silica lay 0.5 eV too low on silicon, on average, and 0.5 eV too high on germanium. Barriers for holes were 0.7 eV too high on average, and Al₂O₃'s and HfO₂'s on silicon 0.9 to 2.3 eV too high. Nine of the alloy channels weren't compared, SiGe among them. The channel's gap, which the barrier for electrons subtracts, is unchecked, as are the density, the permittivity and the bonds.", "properties": {}}, "caveats": ["By our own rule, a cell is partly crystallised if its cations' strongest Bragg peak is over half a perfect crystal's. Glassy ones have 0.15 to 0.4 of it, and some lie between.", "The hybrid's gaps of these glasses can miss those of real films by about 2 eV either way. Silica's is 9.9 eV against a measured 8.9 (Afanas'ev and Stesmans, 2000)."], "quench_ps": 13.8, "partly_crystallised": false, "density_g_cm3": 6.896, "optical_permittivity_zz": 4.539, "gap_ev": {"r2scan": 3.159, "hse06": 3.994, "dielectric_dependent_pbe0": 4.512, "dielectric_dependent_pbe0_with_vibrations": 4.448}, "cations": {"Al": {"anions_around": 4.333, "median_bond_angstrom": 1.79}, "Ta": {"anions_around": 5.552, "median_bond_angstrom": 1.987}}, "largest_force_left_ev_angstrom": 0.055, "structure_from_learned_potential": {"lattice_angstrom": [[11.645, 0.0, 0.0], [0.0, 11.645, 0.0], [0.0, 0.0, 11.645]], "sites_fractional": [["O", 0.4262, 0.3097, 0.3009], ["O", 0.0021, 0.2659, 0.0788], ["O", 0.4526, 0.9307, 0.5324], ["O", 0.0709, 0.9749, 0.5534], ["Ta", 0.9473, 0.2235, 0.9281], ["Ta", 0.1789, 0.6129, 0.6699], ["N", 0.0474, 0.1261, 0.3485], ["Ta", 0.392, 0.371, 0.6872], ["O", 0.0568, 0.7453, 0.693], ["N", 0.1883, 0.2382, 0.2182], ["Ta", 0.4102, 0.1016, 0.5439], ["O", 0.4423, 0.8464, 0.7695], ["Ta", 0.6254, 0.5706, 0.9638], ["O", 0.4929, 0.2381, 0.763], ["N", 0.538, 0.4491, 0.7024], ["Ta", 0.7369, 0.1514, 0.5607], ["Ta", 0.3223, 0.5987, 0.0965], ["Ta", 0.2868, 0.3667, 0.2127], ["N", 0.3392, 0.0449, 0.174], ["Ta", 0.4094, 0.8053, 0.6204], ["O", 0.9775, 0.3939, 0.3209], ["O", 0.5835, 0.2762, 0.9427], ["O", 0.4928, 0.6729, 0.5945], ["Al", 0.7922, 0.8696, 0.6061], ["O", 0.8444, 0.5915, 0.365], ["O", 0.5451, 0.1014, 0.3274], ["O", 0.8649, 0.8534, 0.7452], ["O", 0.3092, 0.6667, 0.7657], ["N", 0.5251, 0.0915, 0.0523], ["N", 0.9269, 0.4407, 0.544], ["O", 0.7887, 0.7913, 0.218], ["N", 0.8205, 0.6029, 0.7283], ["N", 0.3309, 0.0947, 0.9125], ["Ta", 0.5585, 0.4052, 0.2201], ["N", 0.29, 0.0936, 0.4266], ["O", 0.6787, 0.0732, 0.8759], ["O", 0.6241, 0.4701, 0.0897], ["O", 0.2465, 0.7902, 0.5927], ["O", 0.1311, 0.5784, 0.5172], ["N", 0.4592, 0.596, 0.99], ["Ta", 0.416, 0.2414, 0.934], ["Ta", 0.7096, 0.1367, 0.2885], ["Ta", 0.65, 0.6229, 0.6725], ["Al", 0.125, 0.8714, 0.6456], ["O", 0.2283, 0.4705, 0.0901], ["O", 0.1525, 0.9286, 0.2511], ["O", 0.9218, 0.1074, 0.7938], ["Ta", 0.4056, 0.7213, 0.8866], ["O", 0.4418, 0.844, 0.9947], ["Ta", 0.1243, 0.774, 0.2532], ["Ta", 0.8622, 0.7641, 0.0542], ["O", 0.3365, 0.0699, 0.6791], ["O", 0.0482, 0.747, 0.3901], ["O", 0.2685, 0.7037, 0.9816], ["O", 0.6828, 0.7687, 0.6242], ["O", 0.7916, 0.2841, 0.9826], ["O", 0.694, 0.5187, 0.5467], ["O", 0.7574, 0.0585, 0.4241], ["Ta", 0.7888, 0.4471, 0.4443], ["Ta", 0.0849, 0.439, 0.4448], ["O", 0.2034, 0.4536, 0.3301], ["O", 0.1391, 0.172, 0.6679], ["O", 0.8429, 0.8281, 0.4695], ["Al", 0.9303, 0.7151, 0.7785], ["O", 0.7426, 0.2856, 0.4439], ["O", 0.125, 0.3002, 0.4986], ["O", 0.2632, 0.6936, 0.2185], ["O", 0.9438, 0.7044, 0.9294], ["Ta", 0.9243, 0.4695, 0.7109], ["O", 0.1526, 0.9446, 0.7767], ["O", 0.2832, 0.4813, 0.6466], ["O", 0.4201, 0.5087, 0.2063], ["O", 0.323, 0.3386, 0.84], ["O", 0.104, 0.1684, 0.9006], ["O", 0.7228, 0.0489, 0.1583], ["O", 0.8493, 0.215, 0.2459], ["Ta", 0.8177, 0.9987, 0.837], ["O", 0.8213, 0.8901, 0.9689], ["N", 0.0643, 0.5345, 0.7511], ["Ta", 0.2011, 0.0935, 0.7929], ["N", 0.9925, 0.7463, 0.1683], ["Ta", 0.6268, 0.3325, 0.7837], ["O", 0.8597, 0.0904, 0.9892], ["O", 0.3866, 0.2696, 0.5635], ["O", 0.6594, 0.4588, 0.3251], ["O", 0.7363, 0.271, 0.6849], ["O", 0.9131, 0.1684, 0.5586], ["Ta", 0.0601, 0.1341, 0.5232], ["Ta", 0.3988, 0.9971, 0.0276], ["Ta", 0.2073, 0.0831, 0.2916], ["Ta", 0.462, 0.1651, 0.2011], ["O", 0.7584, 0.0111, 0.6573], ["Ta", 0.6977, 0.1589, 0.0243], ["O", 0.9315, 0.3442, 0.8182], ["O", 0.5774, 0.664, 0.8217], ["N", 0.6236, 0.2517, 0.18], ["O", 0.6939, 0.4628, 0.866], ["O", 0.5766, 0.1355, 0.5578], ["Ta", 0.0053, 0.2524, 0.2418], ["O", 0.7306, 0.6693, 0.0312], ["Ta", 0.882, 0.7433, 0.3387], ["N", 0.3925, 0.2933, 0.0878]]}, "structure_after_r2scan": {"lattice_angstrom": [[11.296, 0.236, -0.023], [0.236, 11.753, -0.131], [-0.023, -0.131, 11.652]], "sites_fractional": [["O", 0.4077, 0.3155, 0.2892], ["O", 0.9852, 0.2957, 0.0701], ["O", 0.4571, 0.9302, 0.5238], ["O", 0.0965, 0.9765, 0.5378], ["Ta", 0.9561, 0.2308, 0.922], ["Ta", 0.1876, 0.6188, 0.6648], ["N", 0.0389, 0.1391, 0.3414], ["Ta", 0.4012, 0.3633, 0.6902], ["O", 0.0574, 0.7564, 0.6786], ["N", 0.1755, 0.2355, 0.1975], ["Ta", 0.4159, 0.1016, 0.5304], ["O", 0.4254, 0.8413, 0.7686], ["Ta", 0.6324, 0.5807, 0.9765], ["O", 0.5146, 0.2381, 0.7698], ["N", 0.5461, 0.4488, 0.7237], ["Ta", 0.7478, 0.1416, 0.5698], ["Ta", 0.313, 0.6116, 0.101], ["Ta", 0.2671, 0.3704, 0.1914], ["N", 0.3427, 0.0453, 0.1701], ["Ta", 0.4414, 0.8036, 0.616], ["O", 0.9425, 0.3893, 0.3341], ["O", 0.5803, 0.2829, 0.9597], ["O", 0.4845, 0.6458, 0.5906], ["Al", 0.7548, 0.8612, 0.6357], ["O", 0.8309, 0.5871, 0.3801], ["O", 0.5396, 0.1113, 0.3312], ["O", 0.8482, 0.8455, 0.7617], ["O", 0.2969, 0.6575, 0.7868], ["N", 0.527, 0.1, 0.0493], ["N", 0.9258, 0.4378, 0.5486], ["O", 0.8226, 0.7884, 0.2281], ["N", 0.8082, 0.6115, 0.7139], ["N", 0.3404, 0.0812, 0.9045], ["Ta", 0.5509, 0.4104, 0.2198], ["N", 0.2822, 0.101, 0.4177], ["O", 0.6832, 0.0551, 0.8969], ["O", 0.6284, 0.4783, 0.1005], ["O", 0.2663, 0.7791, 0.5966], ["O", 0.1452, 0.5711, 0.5098], ["N", 0.4567, 0.6039, 0.0045], ["Ta", 0.419, 0.2281, 0.928], ["Ta", 0.7102, 0.1372, 0.2976], ["Ta", 0.63, 0.6014, 0.6785], ["Al", 0.1398, 0.8722, 0.6358], ["O", 0.2181, 0.4859, 0.0787], ["O", 0.1425, 0.9346, 0.24], ["O", 0.9274, 0.1008, 0.8004], ["Ta", 0.403, 0.725, 0.8929], ["O", 0.468, 0.8454, 0.9924], ["Ta", 0.1273, 0.779, 0.2527], ["Ta", 0.8908, 0.7561, 0.0518], ["O", 0.346, 0.0784, 0.669], ["O", 0.0306, 0.7488, 0.3827], ["O", 0.2699, 0.7318, 0.9979], ["O", 0.6283, 0.7802, 0.6471], ["O", 0.7768, 0.2688, 0.9226], ["O", 0.6864, 0.4986, 0.5537], ["O", 0.7678, 0.0543, 0.4226], ["Ta", 0.7842, 0.4331, 0.442], ["Ta", 0.0761, 0.4391, 0.4473], ["O", 0.1587, 0.4484, 0.3028], ["O", 0.139, 0.1785, 0.6635], ["O", 0.8078, 0.8201, 0.4991], ["Al", 0.9341, 0.7093, 0.7659], ["O", 0.7415, 0.2741, 0.4352], ["O", 0.1354, 0.3036, 0.4915], ["O", 0.2778, 0.7032, 0.2376], ["O", 0.9412, 0.6883, 0.9159], ["Ta", 0.9203, 0.4765, 0.7114], ["O", 0.1609, 0.951, 0.7652], ["O", 0.2906, 0.4795, 0.656], ["O", 0.4045, 0.5063, 0.2059], ["O", 0.3135, 0.3078, 0.8223], ["O", 0.1148, 0.1702, 0.9015], ["O", 0.7184, 0.0486, 0.1645], ["O", 0.8403, 0.2146, 0.2195], ["Ta", 0.8324, 0.9936, 0.8572], ["O", 0.8781, 0.8975, 0.9869], ["N", 0.0554, 0.5558, 0.7404], ["Ta", 0.2097, 0.0965, 0.7838], ["N", 0.0401, 0.7282, 0.1324], ["Ta", 0.6494, 0.3286, 0.8077], ["O", 0.8682, 0.1066, 0.0044], ["O", 0.4005, 0.2704, 0.559], ["O", 0.6446, 0.4594, 0.3345], ["O", 0.7413, 0.2693, 0.6834], ["O", 0.9216, 0.1594, 0.5578], ["Ta", 0.0762, 0.1347, 0.5146], ["Ta", 0.4103, 0.9937, 0.0254], ["Ta", 0.1976, 0.0859, 0.2792], ["Ta", 0.4536, 0.171, 0.2007], ["O", 0.7546, 0.0108, 0.6678], ["Ta", 0.6987, 0.1629, 0.0342], ["O", 0.9472, 0.3529, 0.8167], ["O", 0.57, 0.6605, 0.8336], ["N", 0.616, 0.2542, 0.1825], ["O", 0.7089, 0.4741, 0.8778], ["O", 0.5835, 0.128, 0.5533], ["Ta", 0.9938, 0.2645, 0.2353], ["O", 0.736, 0.6828, 0.0392], ["Ta", 0.864, 0.7388, 0.371], ["N", 0.3742, 0.2888, 0.0746]]}, "run_times": ["r²SCAN and HSE06 on the channel's crystal in our DFT code (8 atoms): 26 s on 16 vCPUs (Intel Xeon).", "melt, quench and vibrations of the glass with PET-MAD, 6 runs (102 atoms): 2,300 to 2,448 s each on 4 vCPUs (AMD EPYC).", "r²SCAN relaxation of the glass in our DFT code, 6 runs (102 atoms): 252 to 1,337 s each on 16 vCPUs (AMD EPYC, Intel Xeon).", "levels of the glass in our DFT code, once with HSE06 and twice with dielectric-dependent PBE0, 6 runs (102 atoms): 304 to 1,390 s each on 16 vCPUs (AMD EPYC, Intel Xeon).", "melt and quench of the insulator on the channel with PET-MAD, 10 runs (220 atoms): 478 to 1,344 s each on 16 vCPUs (AMD EPYC, Intel Xeon).", "r²SCAN relaxation of the stack in our DFT code, 10 runs (220 atoms): 142 to 582 s each on 16 vCPUs (AMD EPYC, Intel Xeon)."]}